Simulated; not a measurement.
{"formula": "CsBeCrS3", "space_group": "Cmcm", "property": "band gap", "method": {"name": "HSE06, without phonons or spin–orbit coupling", "program": "dft", "known_error": "In our tests on 44 magnetic insulators of 3d metals, HSE06 missed the measured gap, mostly an edge of absorption, by 0.7 eV on average, and was usually too wide."}, "notes": ["HSE06 can open a false gap in a magnetic chalcogenide, pnictide or intermetallic compound of V, Cr, Fe, Co or Ni that is really a metal, or make a real gap far too wide: in one of our tests three times the measured one.", "Coordinates of k are in the reciprocal axes of the conventional cell.", "The remaining notes are on the crystal's structure and ground state.", "r²SCAN can choose the wrong magnetic order, or give one to a crystal that really has none."], "values": {"band_gap_eV": 2.4, "gap_type": "indirect", "valence_top_at": "Γ", "conduction_bottom_at": "zone-boundary point k = (0.5, 0.5, 0)", "least_direct_gap_eV": 2.44, "least_direct_gap_at": "Γ"}, "structure": {"cell": {"a": 3.611, "b": 15.368, "c": 9.458}, "sites": [["Cs", "4c", 0, 0.2594, 0.25], ["Be", "4c", 0, 0.5333, 0.25], ["Cr", "4a", 0, 0, 0], ["S", "4c", 0, 0.9531, 0.25], ["S", "8f", 0, 0.3997, 0.5593]], "relaxed_in": "r²SCAN", "starting_structure": "a calculated one from the Open Quantum Materials Database"}, "ground_state": {"method": "r²SCAN", "program": "dft", "energy_above_hull_meV_per_atom": 0, "band_gap_eV": 1.68, "magnetic_order": "antiferromagnetic"}, "run_times": {"this_property": ["HSE06 single point with band energies (12 atoms, 48 k-points, bands at 1 k-point, spin-polarised): 62 s on 16 vCPUs (Intel Xeon)."]}}